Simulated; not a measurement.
{"formula": "Sr5PbSe6", "space_group": "C2/m", "property": "electric field gradients and quadrupole couplings", "method": {"name": "r²SCAN+rVV10", "program": "dft", "known_error": "In our tests on 74 crystals, 83 quadrupole couplings of various elements lay typically 10% from the measured ones, and within 25% four times in five, though small ones can be far off."}, "notes": ["The gradients are for atoms at rest. Vzz is the tensor's principal value of largest size. A coupling is the size of eQVzz/h, for the isotope's tabulated quadrupole moment Q (Stone, IAEA, INDC(NDS)-0833, 2021). A site's number counts its element's sites in the structure's order.", "Spin–orbit coupling is left out, which can move the gradients at and beside Pb. In our tests it moved some heavy elements' by next to nothing, and Bi's in Bi₂Se₃ by over half.", "We haven't compared a gradient at Pb with measurement, so the known error doesn't cover it.", "The remaining notes are on the crystal's structure and ground state.", "The gap in r²SCAN+rVV10 is typically 20 to 30% too narrow, by our tests."], "values": {"sites": {"Sr1": {"Vzz_1e21_V_per_m2": 0.52, "asymmetry": 0.19, "Vzz_axis": "towards a neighbouring Se", "isotope": "87Sr", "quadrupole_coupling_size_MHz": 3.86, "highest_NQR_line_MHz": 0.642}, "Sr2": {"Vzz_1e21_V_per_m2": -0.28, "asymmetry": 0.11, "Vzz_axis": "towards a neighbouring Se", "isotope": "87Sr", "quadrupole_coupling_size_MHz": 2.03, "highest_NQR_line_MHz": 0.338}, "Sr3": {"Vzz_1e21_V_per_m2": -0.043, "asymmetry": 0.13, "Vzz_axis": "at 46° to its shortest bond (to Se)", "isotope": "87Sr", "quadrupole_coupling_size_MHz": 0.314, "highest_NQR_line_MHz": 0.052}, "Pb": {"Vzz_1e21_V_per_m2": 0.25, "asymmetry": 0.2}, "Se1": {"Vzz_1e21_V_per_m2": 6.83, "asymmetry": 0.02}, "Se2": {"Vzz_1e21_V_per_m2": 6.92, "asymmetry": 0.01}}}, "structure": {"cell": {"a": 7.63, "b": 13.215, "c": 7.628, "beta": 109.47}, "sites": [["Sr", "2a", 0, 0, 0], ["Sr", "4g", 0, 0.3346, 0], ["Sr", "4h", 0, 0.167, 0.5], ["Pb", "2d", 0, 0.5, 0.5], ["Se", "4i", 0.2497, 0, 0.7497], ["Se", "8j", 0.2499, 0.1667, 0.2498]], "relaxed_in": "r²SCAN+rVV10", "starting_structure": "a calculated one from the Alexandria database"}, "ground_state": {"method": "r²SCAN+rVV10", "program": "dft", "energy_above_hull_meV_per_atom": 6, "magnetic_order": "none"}, "run_times": {"this_property": ["r²SCAN+rVV10 single point with electric field gradients (12 atoms, 5×5×5 k-mesh): 10 s on 16 vCPUs (Intel Xeon)."]}}